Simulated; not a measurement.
{"formula": "PtCu2Sn8", "space_group": "C2/m", "property": "electric field gradients and quadrupole couplings", "method": {"name": "r²SCAN", "program": "dft", "known_error": "These runs use's own PAW data, which differ from the ground state's."}, "notes": ["The gradients are for atoms at rest. Vzz is the tensor's principal value of largest size. A coupling is the size of eQVzz/h, for the isotope's tabulated quadrupole moment Q (Stone, IAEA, INDC(NDS)-0833, 2021). A site's number counts its element's sites in the structure's order.", "Spin–orbit coupling is left out, which can move the gradients at and beside Pt and Sn. In our tests it moved some heavy elements' by next to nothing, and Bi's in Bi₂Se₃ by over half.", "We haven't compared a gradient at Pt with measurement, so the known error doesn't cover it.", "The remaining notes are on the crystal's structure and ground state.", "r²SCAN puts grey tin, the reference for Sn, about 0.1 eV per atom too far below white tin, the metal (against the real difference in Mehl et al., arXiv:2010.07168). So a metal's formation energy can be about 0.1 eV too high for each Sn atom, as our fit to measured intermetallics also finds, with a wide scatter. That changes its energy above the hull only where elemental Sn is a competing phase."], "caution": "Some of these results are doubtful; see the notes after them.", "structure": {"cell": {"a": 10.209, "b": 8.325, "c": 6.386, "beta": 100.37}, "sites": [["Pt", "2a", 0, 0, 0], ["Cu", "4i", 0.1116, 0, 0.4419], ["Sn", "4i", 0.2637, 0, 0.1404], ["Sn", "4i", 0.3374, 0, 0.7014], ["Sn", "8j", 0.0478, 0.2393, 0.7384]], "relaxed_in": "r²SCAN", "starting_structure": "a calculated one from the Alexandria database"}, "values": {"sites": {"Pt": {"Vzz_1e21_V_per_m2": 3.48, "asymmetry": 0.35, "Vzz_axis": "along a"}, "Cu": {"Vzz_1e21_V_per_m2": 1.44, "asymmetry": 0.19, "isotope": "63Cu", "quadrupole_coupling_size_MHz": 7.66, "highest_NQR_line_MHz": 3.86}, "Sn1": {"Vzz_1e21_V_per_m2": -10.4, "asymmetry": 0.75}, "Sn2": {"Vzz_1e21_V_per_m2": -12.9, "asymmetry": 0.87}, "Sn3": {"Vzz_1e21_V_per_m2": -11.1, "asymmetry": 0.54}}}, "ground_state": {"method": "r²SCAN", "program": "dft", "energy_above_hull_meV_per_atom": 123, "magnetic_order": "none"}, "notes_on_the_results": {"notes": ["By Löwdin's projections in the DFT code, Pt's d orbitals hold 9.06 electrons, and dxy + dx²−y² − (dxz + dyz)/2 − dz² is −0.02, with z along the axis of Vzz. These counts move charge from anions to cations, so they compare only between sites with like neighbours, and to about 0.03 electron. A positive imbalance makes Vzz more positive, but uneven p orbitals, which aren't counted, often outweigh it.", "The gradient at Pt is what is left of large parts that cancel.", "At Cu, Sn1, Sn2 and Sn3, a coarser mesh of k-points may change the gradient by up to a quarter, or by 0.04 × 10²¹ V/m² where it is small.", "Where the asymmetry is near 1, Vzz's sign and axis say little."]}, "run_times": {"this_property": ["r²SCAN single point with electric field gradients (11 atoms, 800 k-points): 28 s on 16 vCPUs (Intel Xeon).", "r²SCAN single point with electric field gradients on a coarser k-mesh as a check (11 atoms, 384 k-points): 1.8 min on 4 vCPUs (Intel Xeon).", "r²SCAN single point (11 atoms, 384 k-points): 43 s on 16 vCPUs (Intel Xeon).", "Together these used 26 vCPU-minutes."]}}